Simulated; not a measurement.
{"formula": "YZnAlGe2", "space_group": "P3m1", "property": "orbital make-up of the electronic states", "method": {"name": "r²SCAN, with Löwdin's projections of the states", "program": "our DFT code", "known_error": "In our tests on 61 crystals, our DFT code and VASP agreed within 0.05 eV on a centre and 1 point on a share nine times in ten, but another choice of orbitals often changes a share by 10 to 60% of itself, and typically moves a centre by 0.1 eV, or by 0.3 for an early metal's d and 0.7 for a metal's p."}, "notes": ["Our DFT code projects the states on free atoms' orbitals, made orthogonal by Löwdin's method, and our own script averages over energy, so counts and shares are approximate.", "A shell's centre is the mean energy of the middle 80% of its filled states, over all its element's atoms, and its marks are the means around their 10% and 90% points. Its count includes its share of the bonds, so a formally empty shell has one too.", "In our tests against measurement (in arXiv:1505.05245 and arXiv:2007.11150), r²SCAN put the d states of Zn and Cd 1.6 to 3.2 eV too high.", "Energies are from the Fermi level, and states are counted down to −17 eV. A shell may have gaps between its marks, so its centre is a mean and needn't be a level. Weight in a distant band can pull a mark far out, and the centre too.", "Densities of states are of both spins, and are converged to about 5%, except beside narrow peaks and in dips. Those at the Fermi level are averaged over about 0.1 eV, so beside a steep edge they take in its tail.", "The rest of the states lies in shells that aren't named, such as most elements' outer s, or in no orbital, as between the atoms. Most metals' empty p shells aren't projected on, so their neighbours' counts and shares take in part of that weight.", "The d shell of Y is wide enough to take in part of the neighbours' states, so its weight in the filled states and at the Fermi level can be too high."], "structure": {"cell": {"a": 4.16, "c": 6.822}, "sites": [["Y", "1a", 0, 0, 0], ["Zn", "1b", "1/3", "2/3", 0.3469], ["Al", "1c", "2/3", "1/3", 0.6173], ["Ge", "1b", "1/3", "2/3", 0.7403], ["Ge", "1c", "2/3", "1/3", 0.2455]], "relaxed_in": "r²SCAN", "starting_structure": "a calculated one, made by putting other elements into a structure from the Materials Project or the Crystallography Open Database and relaxing it with the learned potential PET-OMat"}, "values": {"filled_shells": {"Y 4d": {"electrons_per_atom": 2.0, "centre_eV": -3.09, "lower_mark_eV": -8.2, "upper_mark_eV": -1.1}, "Zn 3d": {"electrons_per_atom": 10.0, "centre_eV": -7.82, "lower_mark_eV": -8.1, "upper_mark_eV": -7.5}, "Al 3p": {"electrons_per_atom": 2.0, "centre_eV": -4.97, "lower_mark_eV": -10.0, "upper_mark_eV": -1.9}, "Ge 4s": {"electrons_per_atom": 1.4, "centre_eV": -9.24, "lower_mark_eV": -10.8, "upper_mark_eV": -4.7}, "Ge 4p": {"electrons_per_atom": 3.5, "centre_eV": -3.07, "lower_mark_eV": -6.0, "upper_mark_eV": -1.2}}, "states_at_the_fermi_level_per_eV_per_atom": 0.16, "mean_states_per_eV_per_atom_in_ranges_from_the_fermi_level": {"−1.5 to 0 eV": 0.24, "−0.3 to 0 eV": 0.083, "0 to 0.3 eV": 0.18, "0 to 1.5 eV": 0.31}, "shares_at_the_fermi_level_percent": {"Y 4d": 40, "Ge 4p": 31, "Al 3p": 7, "Ge 4s": 3, "Zn 3d": 1, "the rest": 17}, "states_at_the_fermi_level_per_eV_per_atom_of_its_element": {"Y 4d": 0.31, "Zn 3d": 0.008, "Al 3p": 0.056, "Ge 4s": 0.013, "Ge 4p": 0.12}}, "ground_state": {"method": "r²SCAN", "program": "our DFT code", "energy_above_hull_meV_per_atom": 0, "magnetic_order": "none"}, "notes_on_the_results": {"notes": ["Within 1.5 eV of the Fermi level the density of states, per eV and atom and averaged over about 0.1 eV, is highest (0.58) at the upper end of that range. Within 1.5 eV of the Fermi level it is lowest (0.067) at −0.20 eV."]}, "run_times": {"this_property": ["Our DFT code, r²SCAN single point with density of states (5 atoms, 500 k-points, 3,240-point k-mesh for the density of states): 56 s on 4 vCPUs (AMD EPYC)."]}}